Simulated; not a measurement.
{"formula": "AcH(CN2)", "space_group": "Cmcm", "property": "relaxed structure and formation energy", "method": {"name": "r²SCAN", "program": "dft", "known_error": "On compounds other than oxides and halides in our tests, it missed measured formation enthalpies by 0.06 eV per atom and volumes by 1.6% on average."}, "notes": ["A learned potential took the relaxation's first steps, and DFT finished it. No distortion of lower symmetry was looked for, except any that an order of spins or orbitals brings, so the crystal may be unstable against one.", "The values with spin–orbit coupling rest on a further run, with no atom moved. All the others leave it out.", "The hull is built from a list of measured and predicted phases of these elements, in the same method. Most of those were relaxed by a learned potential and then loosely by DFT, which in a few left the potential's cell as it was.", "The formation energy leaves out zero-point energy, which matters with so much hydrogen.", "The formation energy is relative to fcc Ac, graphite, N₂ molecules and H₂ molecules.", "Another structure of this formula may hold other molecules, as an isomer does, and then isn't a form of the same compound.", "Actinium has no stable isotope, so this crystal is radioactive.", "The gap in r²SCAN is typically 20 to 30% too narrow, by our tests."], "structure": {"cell": {"a": 4.095, "b": 8.945, "c": 7.943}, "sites": [["Ac", "4c", 0, 0.2825, 0.25], ["C", "4a", 0, 0, 0], ["N", "8f", 0, 0.1296, 0.55], ["H", "4c", 0, 0.5824, 0.25]], "relaxed_in": "r²SCAN", "before_relaxation": {"source": "a calculated one from the Alexandria database", "space_group": "Cmcm", "cell": {"a": 4.094, "b": 8.99, "c": 7.957}, "sites": [["Ac", "4c", 0, 0.2825, 0.25], ["C", "4a", 0, 0, 0], ["N", "8f", 0, 0.1301, 0.5498], ["H", "4c", 0, 0.5828, 0.25]]}}, "values": {"formation_energy_eV_per_atom": -0.881, "energy_above_hull_meV_per_atom": 10, "cohesive_energy_eV_per_atom": 5.49, "band_gap_eV": 3.87, "gap_is_direct": false, "least_direct_gap_eV": 3.91, "density_g_per_cm3": 6.12, "volume_Å3_per_atom": 14.55, "magnetic_order": "none", "formation_energy_with_spin_orbit_eV_per_atom": -0.877, "band_gap_with_spin_orbit_eV": 3.79, "least_direct_gap_with_spin_orbit_eV": 3.85, "dimensions_of_bonding": 3, "is_polar": false, "nearest_neighbours_Å": {"C–N": 1.23, "Ac–H": 2.68}, "neighbours": {"Ac": "3 H (1 at 2.68 and 2 at 2.72 Å) and 6 N (4 at 2.71 and 2 at 2.75 Å)", "C": "2 N at 1.23 Å (180° apart)", "N": "1 C at 1.23 Å and 3 Ac (2 at 2.71 and 1 at 2.75 Å)", "H": "3 Ac (1 at 2.68 and 2 at 2.72 Å)"}, "lowest_mixture_of_other_formulas": [{"formula": "Ac2(CN2)3", "space_group": "C2/m", "share_of_atoms": 0.733, "formation_energy_eV_per_atom": -0.928, "structure_is_by_analogy": true}, {"formula": "AcH3", "space_group": "Fm-3m", "share_of_atoms": 0.267, "formation_energy_eV_per_atom": -0.675, "structure_is_from": "the Materials Project"}], "energy_above_that_mixture_meV_per_atom": -20}, "notes_on_the_results": {"notes": ["Through its 6 N and 3 H, Ac shares faces with 2 Ac, edges with 4 Ac, and corners with 4 Ac. That count leaves out C.", "The crystal lies 10 meV per atom above another structure of this formula, one built by analogy with a form of LaCN₂Cl, in space group P2_1/m. That structure has a formation energy of −0.890 eV per atom and 14.5 Å³ per atom, and is listed with 10 atoms in its primitive cell. On its own mesh of k-points, that structure's gap is 4.0 eV in r²SCAN.", "No moments survive from a start with parallel spins.", "The band gap is indirect, from a point near k = (0.28, 0.98, 0.3) to a point near k = (0.23, 1, 0). At their nearest, the two edges' k-points lie 0.25 Å⁻¹ apart. The least direct gap lies at a point near k = (0.23, 1, 0). Here k is in the reciprocal axes of the conventional cell."]}, "run_times": {"relaxation_and_ground_state": ["The learned potential PET-MAD, first guess at the structure, which DFT may not use (10 atoms): 14 s on 4 vCPUs (AMD EPYC).", "r²SCAN single point, 3 runs (10 atoms): from 5 s (48 k-points) to 21 s (81 k-points, spin-polarised) on 4 vCPUs (Intel Xeon), summing to 43 s.", "r²SCAN relaxation (10 atoms, 81 k-points, 7 steps): 40 s on 4 vCPUs (Intel Xeon).", "r²SCAN single point with band energies, 3 runs (10 atoms, 81 k-points): from 9 s (bands at 17 k-points) to 14 s (bands at 97 k-points) on 4 vCPUs (Intel Xeon), summing to 34 s.", "r²SCAN+SOC single point with band energies (10 atoms, 48 k-points, bands at 12 k-points): 41 s on 4 vCPUs (Intel Xeon).", "Together these used 11 vCPU-minutes."]}}